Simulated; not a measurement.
{"formula": "C20H24CoN14O4", "space_group": "P-1", "property": "band gap and magnetic moments under pressure", "method": {"name": "r²SCAN+rVV10, from cells of slightly less and more volume with the shape and atoms relaxed, at 0 K", "program": "dft", "known_error": "In our tests of r²SCAN on nine mostly stiff crystals without moments, the gap's dE/d ln V was on average 1.0 eV from the measured one and its dE/dP 7 meV per GPa, though a soft crystal's error per GPa can be many times that, and those tests say nothing of a magnet's slopes."}, "notes": ["Its molecules, chains or layers are only weakly bound to one another, so the modulus, and any slope per GPa, is rough.", "The remaining notes are on the crystal's structure and ground state.", "Without a U, the gap in r²SCAN+rVV10 of a compound with moments on an open d shell can be several times too narrow.", "r²SCAN+rVV10 can choose the wrong magnetic order, or give one to a crystal that really has none."], "caution": "Some of these results are doubtful; see the notes after them.", "structure": {"cell": {"a": 7.594, "b": 8.469, "c": 9.864, "alpha": 70.78, "beta": 84.66, "gamma": 77.5}, "sites": [["Co", "1a", 0, 0, 0], ["C", "2i", 0.1007, 0.7754, 0.7928], ["C", "2i", 0.1221, 0.2879, 0.0706], ["C", "2i", 0.2125, 0.4785, 0.1893], ["C", "2i", 0.2382, 0.4696, 0.4427], ["C", "2i", 0.3027, 0.4033, 0.3319], ["C", "2i", 0.3199, 0.4024, 0.5747], ["C", "2i", 0.4486, 0.266, 0.3555], ["C", "2i", 0.4442, 0.7951, 0.2641], ["C", "2i", 0.4684, 0.2672, 0.5977], ["C", "2i", 0.4676, 0.8014, 0.5128], ["O", "2i", 0.0378, 0.1284, 0.5786], ["O", "2i", 0.1318, 0.142, 0.8241], ["N", "2i", -0.006, 0.1964, 0.0915], ["N", "2i", 0.039, 0.673, 0.741], ["N", "2i", 0.1029, 0.3665, 0.1693], ["N", "2i", 0.2505, 0.8953, 0.1016], ["N", "2i", 0.2722, 0.8725, 0.2405], ["N", "2i", 0.4023, 0.8373, 0.0429], ["N", "2i", 0.4726, 0.2267, 0.8569], ["H", "2i", 0.0174, 0.2033, 0.4808], ["H", "2i", 0.0818, 0.88, 0.3751], ["H", "2i", 0.1185, 0.151, 0.7228], ["H", "2i", 0.1246, 0.6015, 0.181], ["H", "2i", 0.1246, 0.5762, 0.4243], ["H", "2i", 0.2132, 0.8341, 0.7447], ["H", "2i", 0.2289, 0.2971, -0.0109], ["H", "2i", 0.2504, 0.1616, 0.8367], ["H", "2i", 0.2712, 0.4575, 0.6591], ["H", "2i", 0.3103, 0.4964, 0.0999], ["H", "2i", 0.3536, 0.9077, 0.4949], ["H", "2i", 0.4949, 0.2115, 0.2698]], "relaxed_in": "r²SCAN+rVV10", "starting_structure": "a measured one from the Crystallography Open Database"}, "values": {"gap_slope_with_pressure_meV_per_GPa": -10.0, "gap_slope_with_log_volume_eV": 0.13, "least_direct_gap_slope_with_log_volume_eV": 0.06, "log_moment_slope_with_log_volume": null, "hydrostatic_bulk_modulus_GPa": 13.1}, "ground_state": {"method": "r²SCAN+rVV10", "program": "dft", "energy_above_hull_meV_per_atom": 216, "band_gap_eV": 1.82, "magnetic_order": "ferromagnetic", "kind_of_order_is_decided_in_this_method": false}, "notes_on_the_results": {"notes": ["With 2% less and more volume (steps of 0.02 in ln V), and the shape and atoms relaxed, in the same magnetic order, the pressure changes by +0.28 and −0.24 GPa, which is a bulk modulus of 13.1 GPa. Each 1% of volume changes a by −0.02%, b by 0.69% and c by 0.19%, and the angles too.", "The r²SCAN+rVV10 gap changes by −2 meV when squeezed and by +4 meV when stretched, so dE/d ln V is 0.13 eV and dE/dP is −10.0 meV per GPa.", "The least direct gap changes by −1 meV when squeezed and by +2 meV when stretched, so its dE/d ln V is 0.06 eV and its dE/dP is −4.6 meV per GPa.", "The moments are too weak for a slope, at 0.050 μB per atom. From the squeezed cell to the stretched one, the integral of the spin density's size is 0.050, 0.050 and 0.050 μB per atom.", "A slope of under 1 eV in the volume is within the method's error, so even its sign is unsure.", "The remaining notes are on the crystal's structure and ground state.", "Its volume ends 6% smaller than in the measured structure from which it began. The calculation leaves out thermal and zero-point expansion.", "The magnetic order is undecided, since the lowest states are too close to rank with confidence. The spins lie 7.6 Å or more apart and hardly couple, so they would be paramagnetic at all but the lowest temperatures.", "With one of its ions in another spin state, the crystal lies lower than in the state to which the values belong."]}, "run_times": {"this_property": ["r²SCAN+rVV10 relaxation in a fixed cell, 9 runs (63 atoms, 75 k-points, spin-polarised): from 69 s (1 step) to 7.0 min (11 steps) on 16 vCPUs (AMD EPYC), summing to 46 min.", "r²SCAN+rVV10 single point with band energies, 3 runs (63 atoms, 75 k-points, spin-polarised): from 76 s (bands at 58 k-points) to 92 s (bands at 67 k-points) on 16 vCPUs (AMD EPYC), summing to 4.3 min.", "Together these used 13 vCPU-hours."]}}